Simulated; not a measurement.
{"formula": "K3P6N11", "space_group": "P4_132", "property": "electric field gradients and quadrupole couplings", "method": {"name": "r²SCAN", "program": "dft", "known_error": "In our tests on 74 crystals, 83 quadrupole couplings of various elements lay typically 10% from the measured ones, and within 25% four times in five, though small ones can be far off."}, "notes": ["The gradients are for atoms at rest. Vzz is the tensor's principal value of largest size. A coupling is the size of eQVzz/h, for the isotope's tabulated quadrupole moment Q (Stone, IAEA, INDC(NDS)-0833, 2021). A site's number counts its element's sites in the structure's order.", "The remaining notes are on the crystal's structure and ground state.", "The gap in r²SCAN is typically 20 to 30% too narrow, by our tests."], "caution": "Some of these results are doubtful; see the notes after them.", "structure": {"cell": {"a": 10.409}, "sites": [["K", "4a", 0.375, 0.375, 0.375], ["K", "8c", 0.7506, 0.7506, 0.7506], ["P", "24e", 0.0334, 0.8221, 0.5516], ["N", "8c", 0.2037, 0.2037, 0.2037], ["N", "12d", 0.125, 0.1976, 0.4476], ["N", "24e", 0.0139, 0.3556, 0.2791]], "relaxed_in": "r²SCAN", "starting_structure": "a calculated one from the Materials Project"}, "values": {"sites": {"K1": {"Vzz_1e21_V_per_m2": -1.83, "asymmetry": 0.0, "isotope": "39K", "quadrupole_coupling_size_MHz": 2.66, "highest_NQR_line_MHz": 1.33}, "K2": {"Vzz_1e21_V_per_m2": 2.14, "asymmetry": 0.0, "isotope": "39K", "quadrupole_coupling_size_MHz": 3.12, "highest_NQR_line_MHz": 1.56}, "P": {"Vzz_1e21_V_per_m2": 4.93, "asymmetry": 0.71}, "N1": {"Vzz_1e21_V_per_m2": -7.65, "asymmetry": 0.0, "Vzz_axis": "along ⟨111⟩", "isotope": "14N", "quadrupole_coupling_size_MHz": 3.78, "highest_NQR_line_MHz": 2.84}, "N2": {"Vzz_1e21_V_per_m2": -4.92, "asymmetry": 0.86, "Vzz_axis": "at 89° to its shortest bond (to P)", "isotope": "14N", "quadrupole_coupling_size_MHz": 2.43, "highest_NQR_line_MHz": 2.34}, "N3": {"Vzz_1e21_V_per_m2": 5.91, "asymmetry": 0.31, "Vzz_axis": "at 24° to its shortest bond (to P)", "isotope": "14N", "quadrupole_coupling_size_MHz": 2.92, "highest_NQR_line_MHz": 2.42}}}, "ground_state": {"method": "r²SCAN", "program": "dft", "energy_above_hull_meV_per_atom": 0, "magnetic_order": "none"}, "notes_on_the_results": {"notes": ["By Löwdin's projections, N1's p orbital along the axis of Vzz holds 1.76 electrons, and the two across it 1.38 each on average; N2's p orbital along the axis of Vzz holds 1.69 electrons, and the two across it 1.42 each on average; N3's p orbital along the axis of Vzz holds 1.30 electrons, and the two across it 1.65 each on average. These counts move charge from anions to cations, so they compare only between sites with like neighbours, and to about 0.03 electron. In our tests such counts followed large changes of a gradient, but not always those of about 10%.", "Where the asymmetry is near 1, Vzz's sign and axis say little."]}, "run_times": {"this_property": ["r²SCAN single point with electric field gradients (80 atoms, 32 k-points): 22 s on 16 vCPUs (AMD EPYC).", "r²SCAN single point (80 atoms, 32 k-points): 31 s on 16 vCPUs (AMD EPYC).", "Together these used 14 vCPU-minutes."]}}